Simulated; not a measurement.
{"formula": "C12H20O2", "space_group": "P2_1", "property": "relaxed structure and formation energy", "method": {"name": "r²SCAN+rVV10", "program": "dft", "known_error": "On molecular and organic crystals with hydrogen in our tests, none with a Hubbard U, it put 14 formation energies 0.1 eV per atom below their measured enthalpies, and made volumes 5% too small, on average. Its competing phases and elements may have used any of our builds. Put on one zero, their energies agreed within 0.13 meV per atom in nine of ten, but about one magnetic run in fifty ended in another state."}, "notes": ["The hull is built from a list of measured and predicted phases of these elements, in the same method. Most of those were relaxed by a learned potential and then loosely by DFT, which in a few left the potential's cell as it was.", "The formation energy leaves out zero-point energy, which matters with so much hydrogen.", "The cohesive energy is relative to free atoms, and not to free molecules.", "An organic compound can lie far above the hull and still keep, since its bonds change only over high barriers.", "The groups are judged by their atoms' distances, and leave out bonds to metals.", "A label such as C1 counts that element's sites, in the structure's order.", "The formation energy is relative to graphite, H₂ molecules and O₂ molecules.", "In a crystal of molecules, the gap in r²SCAN+rVV10 was typically 35 to 45% narrower than by G₀W₀ in our tests."], "caution": "Some of these results are doubtful; see the notes after them.", "values": {"formation_energy_eV_per_atom": -0.209, "energy_above_hull_meV_per_atom": 131, "cohesive_energy_eV_per_atom": 4.47, "band_gap_eV": 4.8, "gap_is_direct": false, "least_direct_gap_eV": 4.82, "density_g_per_cm3": 1.23, "volume_Å3_per_atom": 7.8, "magnetic_order": "none", "covalent_groups_of_non_metals_per_formula_unit": {"C12H20O2": 1}, "dimensions_of_bonding": 0, "is_polar": true, "nearest_neighbours_Å": {"H–O": 0.99, "C–H": 1.08, "C–C": 1.34}, "neighbours": {"C1": "1 H at 1.09 Å and 2 C at 1.34 and 1.49 Å (C–C–C 124°)", "C2 and C10": "3 C (1 at 1.34 and 2 at 1.50 to 1.51 Å)", "C3 and C8": "3 H at 1.09 Å and 1 C at 1.50 Å", "C4 and C12": "2 H at 1.09 to 1.10 Å (105 to 107° apart) and 2 C at 1.49 to 1.54 Å (C–C–C 112 to 115°)", "C5": "1 H at 1.10 Å, 1 O at 1.44 Å and 2 C at 1.51 and 1.53 Å", "C6 and C7": "1 H at 1.10 Å and 3 C at 1.51 to 1.54 Å", "C9": "2 H at 1.09 Å (108° apart), 1 O at 1.43 Å and 1 C at 1.51 Å (O–C–C 108°)", "C11": "2 H at 1.08 and 1.09 Å (117° apart) and 1 C at 1.34 Å", "H1, H2, H4, H5, H6, H7, H8, H9, H11, H12, H13, H14, H15, H16, H17, H18, H19 and H20": "1 C at 1.08 to 1.10 Å", "H3 and H10": "1 O at 0.99 Å, facing 1 O at 1.67 to 1.70 Å (O–H···O 167 to 169°)", "O1 and O2": "1 H at 0.99 Å and 1 C at 1.43 to 1.44 Å"}, "lowest_mixture_of_other_formulas": [{"formula": "CH4", "space_group": "I-43m", "share_of_atoms": 0.588, "formation_energy_eV_per_atom": -0.258, "structure_is_from": "the Materials Project"}, {"formula": "C", "share_of_atoms": 0.235}, {"formula": "H2O", "space_group": "R-3", "share_of_atoms": 0.176, "formation_energy_eV_per_atom": -1.067, "structure_is_from": "the Materials Project"}], "energy_above_that_mixture_meV_per_atom": 131}, "structure": {"cell": {"a": 6.979, "b": 7.077, "c": 10.882, "beta": 99.22}, "sites": [["C", "2a", 0.0347, 0.0482, 0.3617], ["C", "2a", 0.0098, 0.4486, 0.7432], ["C", "2a", 0.1063, 0.7799, 0.2296], ["C", "2a", 0.0834, 0.709, 0.6021], ["C", "2a", 0.1828, 0.5, 0.8395], ["C", "2a", 0.2677, 0.6946, 0.8187], ["C", "2a", 0.2871, 0.7151, 0.6802], ["C", "2a", 0.3308, 0.0771, 0.6888], ["C", "2a", 0.3732, 0.1091, 0.1156], ["C", "2a", 0.3986, 0.8881, 0.6509], ["C", "2a", 0.4499, 0.3722, 0.4094], ["C", "2a", 0.4567, 0.7284, 0.9088], ["H", "2a", 0.0072, 0.8432, 0.6105], ["H", "2a", -0.0199, 0.1503, 0.7734], ["H", "2a", 0.0972, 0.0761, 0.0309], ["H", "2a", 0.0959, 0.6975, 0.5032], ["H", "2a", 0.1627, 1.0081, 0.4273], ["H", "2a", 0.1532, 0.7883, 0.1387], ["H", "2a", 0.1612, 0.7992, 0.8402], ["H", "2a", 0.2345, 0.7633, 0.3006], ["H", "2a", 0.1894, 0.1146, 0.6354], ["H", "2a", 0.1563, 0.3664, 0.993], ["H", "2a", 0.313, 0.0791, 0.7868], ["H", "2a", 0.295, 0.3916, 0.838], ["H", "2a", 0.3277, 0.1476, 0.2039], ["H", "2a", 0.3661, 0.5908, 0.6541], ["H", "2a", 0.412, -0.0409, 0.1197], ["H", "2a", 0.3697, 0.4953, 0.4321], ["H", "2a", 0.401, 0.2354, 0.4368], ["H", "2a", 0.4328, 0.1882, 0.6735], ["H", "2a", 0.4297, 0.6981, 1.0032], ["H", "2a", 0.498, 0.8774, 0.907], ["O", "2a", 0.1305, 0.497, 0.9618], ["O", "2a", 0.2172, 0.1396, 0.015]], "relaxed_in": "r²SCAN+rVV10", "before_relaxation": {"source": "a measured one from the Crystallography Open Database", "space_group": "P2_1", "cell": {"a": 6.939, "b": 6.719, "c": 12.942, "beta": 100.56}, "sites": [["C", "2a", 0.01, 0, 0.3384], ["C", "2a", 0.0335, 0.439, 0.7608], ["C", "2a", 0.0697, 0.769, 0.198], ["C", "2a", 0.097, 0.6587, 0.6146], ["C", "2a", 0.1991, 0.5334, 0.8374], ["C", "2a", 0.2741, 0.7282, 0.7981], ["C", "2a", 0.2983, 0.7043, 0.6821], ["C", "2a", 0.3058, 0.0806, 0.6444], ["C", "2a", 0.3632, 0.174, 0.1255], ["C", "2a", 0.3942, 0.8797, 0.6395], ["C", "2a", 0.4481, 0.3554, 0.404], ["C", "2a", 0.458, 0.8036, 0.871], ["H", "2a", 0.0185, 0.7791, 0.6066], ["H", "2a", 0.0215, 0.1627, 0.8228], ["H", "2a", 0.1062, 0.191, 0.0561], ["H", "2a", 0.1146, 0.617, 0.5452], ["H", "2a", 0.115, 0.939, 0.3818], ["H", "2a", 0.1231, 0.8126, 0.1384], ["H", "2a", 0.1716, 0.8282, 0.7991], ["H", "2a", 0.1739, 0.7228, 0.2519], ["H", "2a", 0.1863, 0.0887, 0.5937], ["H", "2a", 0.2226, 0.5379, 0.9842], ["H", "2a", 0.2783, 0.1027, 0.7135], ["H", "2a", 0.3083, 0.4388, 0.851], ["H", "2a", 0.3333, 0.1611, 0.1955], ["H", "2a", 0.3822, 0.588, 0.6785], ["H", "2a", 0.3883, 0.0422, 0.1004], ["H", "2a", 0.3922, 0.4644, 0.4316], ["H", "2a", 0.3936, 0.2295, 0.4068], ["H", "2a", 0.396, 0.18, 0.6291], ["H", "2a", 0.4303, 0.8144, 0.9416], ["H", "2a", 0.4878, 0.936, 0.8486], ["O", "2a", 0.1387, 0.5771, 0.9354], ["O", "2a", 0.2038, 0.2606, 0.058]]}}, "measured": ["The calculation began from the structure of COD 2212429 (Juhl et al., Acta Crystallographica E, 2007, doi:10.1107/S1600536806056443)."], "notes_on_the_results": {"notes": ["DFT reaches this structure both by itself and after a learned potential has taken the relaxation's first steps. No distortion of lower symmetry was looked for, except any that an order of spins or orbitals brings, so the crystal may be unstable against one.", "The crystal's relaxation moved far from the starting structure.", "Its volume ends 11% smaller and its cell's c ends 16% shorter than in the measured structure from which it began. The calculation leaves out thermal and zero-point expansion.", "The strongest bonds, judged by their lengths, form separate C₁₂H₂₀O₂ groups, and the shortest contact between those is H–O at 1.67 Å. Between atoms other than H it is O–O at 2.64 Å.", "Another structure of this formula, a measured one (COD 2206542) in space group P2_12_12_1, made of separate C₆H₁₀O molecules, lies 31 meV per atom below the crystal. That structure has a formation energy of −0.240 eV per atom and 7.8 Å³ per atom, and is listed with 68 atoms in its primitive cell. On its own mesh of k-points, that structure's gap is 4.1 eV in r²SCAN+rVV10.", "No moments survive from a start with parallel spins.", "The band gap is indirect, from the zone-boundary point k = (0.5, 0, 0) to a point near k = (0.37, 0, −0.29). At their nearest, the two edges' k-points lie 0.22 Å⁻¹ apart. The least direct gap lies at a point near k = (0.41, 0, −0.27). Here k is in the reciprocal axes of the conventional cell."]}, "run_times": {"relaxation_and_ground_state": ["The learned potential PET-MAD, first guess at the structure, which DFT may not use (68 atoms): 41 s on 4 vCPUs (AMD EPYC).", "r²SCAN+rVV10 single point, 2 runs (68 atoms, 18 k-points, spin-polarised): 13 to 32 s each on 16 vCPUs (Intel Xeon).", "r²SCAN+rVV10 relaxation, 5 runs (68 atoms): from 12 s (12 k-points, 2 steps) to 1.7 min (18 k-points, 16 steps) on 16 vCPUs (Intel Xeon), summing to 3.9 min.", "r²SCAN+rVV10 single point with band energies, 3 runs (68 atoms, 24 k-points): from 19 s (bands at 11 k-points) to 58 s (bands at 76 k-points) on 16 vCPUs (Intel Xeon), summing to 1.9 min.", "Together these used 1.8 vCPU-hours."]}}